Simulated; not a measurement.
{"material": "amorphous SiO₂/largely crystalline HfO₂ with an oxide layer of 75% Dy and 25% Ge", "family": "dipole layers between amorphous silica and largely crystalline hafnia", "design": {"dopant": "Ge", "codopant": "Dy", "share": 75}, "added_cations_1e14_per_cm2": {"Dy": 5.44, "Ge": 1.81}, "method": "Learned potentials made this structure. NEP89 quenched the two films, and PET-MAD relaxed them, and then, with every mass set to 25 u, melted the middle of the stack at 5000 K, held it at 3200 K for 4.5 ps, cooled it to 1400 K in 9 ps and then to 100 K, and relaxed it. r²SCAN in our DFT code at 500 eV (PAW, Γ point, dipole correction) then relaxed it for up to 12 steps, towards 0.12 eV/Å. Atoms tagged 0 stayed where the potentials put them, and those tagged 2 moved as one body. The undoped stacks' and crystalline oxides' values were calculated beforehand in our DFT code, with the same PAW files. A threshold shift is the vacuum step of a blank, which is the same stack with a layer of HfO₂, less this stack's. The learned potential is poor for open 4f shells, so it melted Y in place of Dy, and only the DFT relaxation tells the two apart. There Dy is trivalent, with its 4f electrons held in the core, so their levels are left out of the gap.", "check_against_measurements": "This method missed its check: for six elements, differences between mean shifts were 0.32 V off, where 0.25 was allowed and predicting no change gives 0.44. That supports a large change's direction, and not its size. The other quantities are unchecked. Measured with Dy alone, in other stacks: about −0.25 V from a 1 nm cap, of which an unknown share reached the interface (Van Elshocht et al., Journal of Vacuum Science and Technology B 27, 209, 2009). No measured shift was compared for Ge.", "limits": "There is no silicon channel, gate metal or fixed charge, and the layer was put at the interface by hand. The potentials have no explicit long-range electrostatics. PET-MAD's energies favour large dipoles more than r²SCAN's do, so it probably exaggerates differences between layers. The slab's free faces can set its gap. The melt's height is fixed by an assumed volume for each oxide, which the added thickness mostly repeats.", "note": "This is one small glass. Its step scatters from glass to glass by 0.6 to 1.2 V, depending on the layer, so only the mean of many is a prediction. A state's shares are as our DFT code divides it among the atoms, and another division would give other shares.", "caution": "Some of these results are doubtful; see the notes after them.", "zero_of_the_shifts": "The blank only adds HfO₂ to HfO₂, which should shift nothing, yet its vacuum step lies 0.26 ± 0.05 V from that of the stack with no layer, for an unknown cause. So the zero of these shifts is unsure by about that much, and those from the blank were mostly more negative than the measured ones.", "threshold_shift_of_all_cells_V": {"mean": -0.312, "standard_error": 0.073, "cells": 125, "mean_from_the_stack_with_no_layer": -0.043}, "r2SCAN": {"vacuum_step_hafnia_less_silica_eV": -1.939, "slab_gap_eV": 3.602, "highest_filled_state_shares": {"O": 0.96, "Si": 0.03, "Hf": 0.0, "Dy": 0.0, "Ge": 0.0}, "lowest_empty_state_shares": {"O": 0.45, "Si": 0.0, "Hf": 0.43, "Dy": 0.01, "Ge": 0.12}, "threshold_shift_V": 0.389, "largest_force_left_eV_per_angstrom": 0.059, "dopants": {"Dy": {"effective_coordination_number": 5.7, "oxygen_bond_angstrom": 2.287, "share_of_its_oxygens_on_Si": 0.31, "share_of_its_oxygens_on_Hf": 0.62}, "Ge": {"effective_coordination_number": 4.43, "oxygen_bond_angstrom": 1.807, "share_of_its_oxygens_on_Si": 0.11, "share_of_its_oxygens_on_Hf": 0.67}}, "Si_O_Si_bridges": 46, "oxygens_on_one_Si": 5, "O_O_bonds": 0}, "structure_from_the_learned_potentials": {"cell_angstrom": [10.5, 10.5, 29.0], "elements": "O O Si O O O O O O O Si O O O Si Si O O Si Si O O Si Si O O Si O Si Si O Si Si Si Si Si O Si Si O Si O Si O O O O O Si O O O O O O Si O O O O O O O Si O O Si O O O O O Hf O O Hf O O O O O Hf Hf Hf O Hf O O O O Hf O O O Hf O O Hf Hf O O O O O O O Hf O O O Hf Hf Hf O O O O O O O O Hf O O O Hf Hf Hf O Hf O Hf O O Hf O O O O Hf Hf Hf O O Dy O O Ge Dy Dy O O O O O O O O O Dy Ge Dy O Dy O", "tags": "010111010010110100001001011111000111000000000101000011110111110111111000211212212211112222212211112211211212211121122121221121121222211211221221111111111111111111111", "positions_angstrom": [[8.918, 8.432, 8.398], [1.497, 0.892, 11.518], [9.775, 1.052, 7.164], [8.132, 9.978, 10.156], [9.713, 7.878, 10.941], [5.597, 9.954, 10.558], [4.837, 8.443, 7.996], [1.59, 6.565, 11.177], [6.283, 1.078, 8.612], [0.777, 1.049, 6.577], [7.209, 4.412, 12.752], [5.702, 6.305, 5.567], [0.368, 9.913, 10.108], [4.972, 6.63, 10.056], [7.134, 6.383, 6.44], [2.221, 9.924, 11.277], [3.78, 4.45, 5.312], [2.109, 9.531, 5.452], [1.842, 8.138, 6.293], [5.511, 2.351, 7.966], [3.539, 10.187, 12.264], [2.535, 3.349, 7.266], [4.111, 5.93, 5.963], [6.764, 1.574, 12.726], [6.579, 3.515, 7.743], [1.402, 8.842, 12.23], [0.488, 1.19, 10.062], [2.28, 5.327, 14.5], [0.487, 7.518, 11.915], [9.443, 9.067, 9.833], [4.159, 5.885, 7.587], [8.142, 3.76, 7.465], [2.794, 3.078, 8.835], [9.308, 3.736, 10.427], [2.98, 4.585, 13.25], [1.506, 4.984, 10.816], [8.94, 2.442, 6.865], [2.239, 0.499, 6.15], [9.228, 8.556, 6.807], [8.087, 7.658, 6.038], [5.133, 6.892, 8.43], [8.111, 5.044, 6.44], [3.501, 2.99, 6.002], [4.367, 2.756, 9.035], [4.866, 2.257, 6.492], [8.288, 4.026, 11.628], [2.849, 6.98, 5.644], [3.988, 5.578, 12.418], [3.508, 9.333, 8.325], [3.264, 0.193, 7.431], [6.653, 6.576, 7.982], [2.259, 8.384, 7.862], [7.904, 4.626, 14.194], [1.863, 4.12, 12.148], [5.907, 0.18, 13.067], [5.051, 9.663, 12.06], [0.204, 7.961, 6.35], [6.205, 3.093, 12.96], [7.036, 1.553, 11.127], [6.472, 5.741, 12.172], [5.158, 8.05, 12.28], [10.012, 2.318, 10.782], [8.663, 4.085, 8.976], [6.804, 0.39, 10.018], [3.047, 9.588, 9.886], [0.016, 7.072, 13.424], [5.126, 6.51, 11.7], [1.766, 1.93, 9.3], [2.462, 4.466, 9.632], [9.102, 10.183, 6.555], [2.8, 1.732, 5.219], [9.939, 0.973, 8.784], [10.419, 8.19, 23.354], [5.098, 0.199, 19.883], [5.126, 8.413, 15.415], [6.918, 2.942, 23.356], [1.482, 4.846, 19.99], [1.672, 4.235, 23.728], [3.419, 1.467, 21.967], [6.654, 8.145, 17.817], [10.417, 9.442, 21.77], [3.419, 2.941, 23.354], [5.354, 1.71, 18.02], [10.464, 9.116, 19.597], [4.969, 0.306, 16.588], [8.574, 7.135, 17.588], [8.669, 1.796, 23.781], [3.419, 6.718, 21.969], [6.92, 6.717, 21.968], [8.667, 9.485, 23.728], [8.669, 5.605, 22.256], [8.661, 0.172, 20.141], [10.42, 6.719, 21.965], [1.668, 1.794, 23.779], [1.569, 1.32, 18.022], [8.938, 5.321, 19.983], [10.347, 0.088, 18.105], [8.821, 1.502, 18.567], [3.419, 8.191, 23.356], [5.168, 1.795, 23.78], [1.668, 0.149, 20.124], [1.829, 7.912, 16.2], [10.418, 1.468, 21.968], [3.17, 2.552, 18.458], [2.826, 10.281, 17.897], [5.169, 7.045, 23.78], [5.237, 6.773, 18.553], [6.918, 9.44, 21.772], [10.418, 4.192, 21.774], [3.699, 7.952, 17.931], [6.892, 9.402, 19.597], [3.543, 9.274, 16.159], [6.92, 8.19, 23.355], [3.621, 5.405, 18.117], [1.826, 2.009, 16.188], [5.165, 4.236, 23.729], [8.665, 4.237, 23.73], [6.841, 5.509, 18.078], [6.919, 1.468, 21.969], [5.29, 2.99, 19.744], [8.671, 7.044, 23.781], [5.169, 0.354, 22.256], [1.773, 8.038, 19.707], [0.18, 2.748, 18.736], [3.418, 4.191, 21.771], [3.556, 4.096, 19.673], [7.025, 4.129, 19.674], [1.668, 0.355, 22.253], [5.208, 5.44, 20.159], [5.168, 5.605, 22.256], [5.168, 9.485, 23.729], [8.667, 0.356, 22.256], [6.918, 4.19, 21.773], [5.219, 8.144, 19.991], [3.379, 9.325, 19.628], [1.667, 9.486, 23.727], [8.569, 8.217, 19.53], [8.698, 2.888, 20.115], [3.419, 9.44, 21.771], [10.419, 2.941, 23.356], [1.821, 6.777, 17.831], [1.668, 5.605, 22.256], [1.668, 7.045, 23.781], [7.14, 0.292, 18.052], [1.888, 1.473, 13.884], [7.983, 1.38, 13.774], [10.461, 7.529, 18.15], [9.411, 1.834, 14.718], [6.752, 9.565, 16.002], [7.295, 4.028, 16.243], [10.378, 0.416, 14.463], [7.211, 2.79, 18.15], [10.457, 4.856, 10.487], [1.247, 5.161, 16.846], [3.416, 3.181, 13.974], [8.782, 8.427, 16.06], [0.028, 3.082, 14.223], [8.743, 2.138, 16.314], [8.97, 5.503, 16.51], [0.008, 5.206, 14.9], [10.247, 4.034, 19.936], [3.035, 3.86, 16.209], [2.352, 10.05, 14.789], [0.389, 8.86, 14.871], [5.184, 3.208, 16.642]]}, "structure_after_r2SCAN": {"cell_angstrom": [10.5, 10.5, 29.0], "elements": "O O Si O O O O O O O Si O O O Si Si O O Si Si O O Si Si O O Si O Si Si O Si Si Si Si Si O Si Si O Si O Si O O O O O Si O O O O O O Si O O O O O O O Si O O Si O O O O O Hf O O Hf O O O O O Hf Hf Hf O Hf O O O O Hf O O O Hf O O Hf Hf O O O O O O O Hf O O O Hf Hf Hf O O O O O O O O Hf O O O Hf Hf Hf O Hf O Hf O O Hf O O O O Hf Hf Hf O O Dy O O Ge Dy Dy O O O O O O O O O Dy Ge Dy O Dy O", "tags": "010111010010110100001001011111000111000000000101000011110111110111111000211212212211112222212211112211211212211121122121221121121222211211221221111111111111111111111", "positions_angstrom": [[8.918, 8.432, 8.398], [1.568, 0.921, 11.483], [9.775, 1.052, 7.164], [8.15, 10.005, 10.152], [9.724, 7.9, 10.891], [5.631, 10.028, 10.565], [4.837, 8.443, 7.996], [1.595, 6.608, 11.141], [6.283, 1.078, 8.612], [0.777, 1.049, 6.577], [7.256, 4.524, 12.6], [5.702, 6.305, 5.567], [0.365, 9.936, 10.104], [4.949, 6.723, 10.029], [7.134, 6.383, 6.44], [2.317, 9.969, 11.298], [3.78, 4.45, 5.312], [2.109, 9.531, 5.452], [1.842, 8.138, 6.293], [5.511, 2.351, 7.966], [3.626, 10.159, 12.26], [2.535, 3.349, 7.266], [4.111, 5.93, 5.963], [6.766, 1.718, 12.689], [6.579, 3.515, 7.743], [1.424, 8.904, 12.206], [0.515, 1.179, 10.046], [2.244, 5.598, 14.255], [0.5, 7.585, 11.857], [9.45, 9.1, 9.806], [4.159, 5.885, 7.587], [8.142, 3.76, 7.465], [2.794, 3.078, 8.835], [9.365, 3.726, 10.386], [3.04, 4.796, 13.115], [1.536, 5.036, 10.73], [8.94, 2.442, 6.865], [2.239, 0.499, 6.15], [9.228, 8.556, 6.807], [8.087, 7.658, 6.038], [5.133, 6.892, 8.43], [8.111, 5.044, 6.44], [3.501, 2.99, 6.002], [4.367, 2.756, 9.035], [4.866, 2.257, 6.492], [8.338, 3.997, 11.567], [2.849, 6.98, 5.644], [4.068, 5.762, 12.339], [3.508, 9.333, 8.325], [3.264, 0.193, 7.431], [6.653, 6.576, 7.982], [2.259, 8.384, 7.862], [7.968, 4.862, 13.994], [1.986, 4.159, 12.031], [5.963, 0.297, 13.058], [5.145, 9.717, 12.074], [0.204, 7.961, 6.35], [6.214, 3.245, 12.845], [7.105, 1.606, 11.112], [6.571, 5.828, 11.952], [5.346, 8.124, 12.275], [10.065, 2.318, 10.782], [8.663, 4.085, 8.976], [6.841, 0.434, 10.014], [3.065, 9.599, 9.883], [-0.024, 7.24, 13.354], [5.222, 6.634, 11.627], [1.774, 1.936, 9.282], [2.484, 4.513, 9.553], [9.102, 10.183, 6.555], [2.8, 1.732, 5.219], [9.939, 0.973, 8.784], [10.487, 8.903, 22.977], [5.168, 0.87, 19.502], [5.157, 8.924, 15.13], [6.986, 3.655, 22.98], [1.542, 5.592, 19.607], [1.74, 4.948, 23.351], [3.487, 2.18, 21.59], [6.732, 8.757, 17.48], [10.485, 10.154, 21.394], [3.487, 3.654, 22.977], [5.417, 2.247, 17.71], [10.518, 9.743, 19.243], [5.036, 0.856, 16.258], [8.628, 7.72, 17.277], [8.737, 2.509, 23.404], [3.487, 7.43, 21.592], [6.988, 7.43, 21.591], [8.735, 10.198, 23.352], [8.737, 6.317, 21.879], [8.7, 0.84, 19.79], [10.488, 7.432, 21.588], [1.736, 2.507, 23.402], [1.612, 1.91, 17.745], [9.007, 6.031, 19.585], [10.397, 0.707, 17.779], [8.894, 2.161, 18.238], [3.487, 8.904, 22.979], [5.236, 2.508, 23.403], [1.744, 0.822, 19.765], [1.928, 8.388, 15.888], [10.486, 2.181, 21.591], [3.199, 3.175, 18.147], [2.903, 10.898, 17.558], [5.237, 7.758, 23.404], [5.298, 7.429, 18.193], [6.986, 10.153, 21.395], [10.486, 4.905, 21.397], [3.724, 8.56, 17.645], [6.972, 10.042, 19.215], [3.583, 9.823, 15.85], [6.988, 8.902, 22.978], [3.713, 6.009, 17.743], [1.761, 2.595, 15.914], [5.232, 4.948, 23.352], [8.733, 4.95, 23.354], [6.869, 6.114, 17.74], [6.987, 2.18, 21.592], [5.334, 3.641, 19.417], [8.739, 7.757, 23.404], [5.237, 1.067, 21.879], [1.819, 8.691, 19.406], [0.284, 3.376, 18.47], [3.486, 4.904, 21.394], [3.636, 4.74, 19.315], [7.061, 4.766, 19.326], [1.735, 1.068, 21.876], [5.263, 6.114, 19.8], [5.236, 6.318, 21.879], [5.236, 10.198, 23.352], [8.735, 1.069, 21.878], [6.986, 4.903, 21.396], [5.29, 8.808, 19.639], [3.434, 9.946, 19.28], [1.735, 10.198, 23.35], [8.636, 8.866, 19.201], [8.77, 3.599, 19.752], [3.487, 10.152, 21.394], [10.487, 3.654, 22.98], [1.86, 7.32, 17.558], [1.736, 6.318, 21.879], [1.735, 7.757, 23.404], [7.233, 0.89, 17.661], [1.809, 1.968, 13.663], [7.866, 1.556, 13.892], [10.523, 8.157, 17.805], [9.4, 2.226, 14.55], [6.812, 10.147, 15.576], [7.294, 4.59, 16.019], [10.366, 0.818, 14.323], [7.23, 3.359, 17.879], [10.494, 4.862, 10.428], [1.27, 5.682, 16.646], [3.53, 3.473, 13.903], [8.823, 8.95, 15.72], [-0.043, 3.425, 13.864], [8.884, 2.794, 16.122], [8.996, 6.049, 16.265], [0.003, 5.489, 14.753], [10.316, 4.742, 19.557], [3.08, 4.352, 16.005], [2.331, 10.56, 14.528], [0.44, 9.241, 14.574], [5.228, 3.762, 16.371]]}, "notes_on_the_results": {"known_limit": "Where our DFT code holds a lanthanide's 4f shell in the core, it uses pslibrary's PAW files with an added f projector. That projector was set by agreement with VASP, so a repeat in VASP isn't wholly independent. "}, "run_times": ["melt and quench of 2 cells with the learned potential PET-MAD, 64 runs (165 atoms): 2,456 to 5,057 s each on 4 vCPUs (AMD EPYC, Intel Xeon).", "r²SCAN relaxation in our DFT code, 128 runs (165 atoms): 150 to 1,393 s each on 16 vCPUs (AMD EPYC, Intel Xeon).", "HSE06 single point in our DFT code, 3 runs (165 atoms): 461 to 1,679 s each on 16 vCPUs (AMD EPYC, Intel Xeon)."]}